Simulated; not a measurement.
{"formula": "Ag2HgSiS4", "space_group": "I-42m", "property": "Seebeck coefficient against doping and temperature", "of": {"carriers": "electrons"}, "method": {"name": "Boltzmann equation at a constant relaxation time, on HSE06's bands with spin–orbit coupling, as our own script fitted them to its levels and r²SCAN's", "program": "The DFT code and BoltzTraP2 26.3.1", "known_error": "In our tests on 16 doped crystals with gaps under 1 eV in r²SCAN, it missed 66 measured coefficients by 20 μV/K in the median, and nine in ten by under 70."}, "notes": ["BoltzTraP2 interpolated the bands from 162 k-points that symmetry leaves distinct, and misses further points near the edges by about 1 meV.", "Each mass is that of one parabolic band with as many electrons and the same conductivity or Seebeck coefficient.", "The values without an axis are for grains of all orientations side by side.", "While one sign of carrier conducts, the coefficient depends on how the relaxation time changes with energy, and not on its length. The second set of values has scattering in proportion to the density of states, which in doped crystals missed measurements by more, nearly always falling short, and sometimes had the wrong sign.", "Doping only moves the Fermi level in the static crystal's bands, which is crude at 10²¹ per cm³. Phonon drag and polarons are left out, and whether the crystal can be so doped or so heated isn't calculated.", "The remaining notes are on the crystal's structure and ground state.", "r²SCAN puts Cu's and Ag's filled d levels too high, so such a compound's gap is typically 0.6 to 1.1 eV too narrow, and can close."], "caution": "Some of these results are doubtful; see the notes after them.", "values": {"net_doping_per_cm3": [1e+18, 1e+19, 1e+20, 1e+21], "seebeck_coefficient_microvolt_per_K": {"300 K": [-298, -125, -34, null], "600 K": [-390, -202, -70, null], "900 K": [-449, -257, -108, null]}, "seebeck_coefficient_with_scattering_by_density_of_states_microvolt_per_K": {"300 K": [-246, -85, -13, null], "600 K": [-334, -150, -28, null], "900 K": [-386, -195, -44, null]}, "seebeck_coefficient_by_axis_microvolt_per_K": {"a": {"300 K": [-298, -126, -35, null], "600 K": [-391, -203, -71, null], "900 K": [-451, -259, -112, null]}, "c": {"300 K": [-295, -123, -32, null], "600 K": [-386, -198, -64, null], "900 K": [-442, -249, -94, null]}}, "conductivity_over_relaxation_time_1e18_per_ohm_m_s": {"300 K": [0.13, 1.2, 9.6, null], "600 K": [0.12, 1.1, 9.4, null], "900 K": [0.11, 1.1, 9.0, null]}, "conductivity_over_relaxation_time_by_axis_1e18_per_ohm_m_s": {"a": {"300 K": [0.14, 1.4, 11, null], "600 K": [0.13, 1.3, 11, null], "900 K": [0.13, 1.2, 11, null]}, "c": {"300 K": [0.093, 0.88, 6.5, null], "600 K": [0.084, 0.81, 6.3, null], "900 K": [0.076, 0.74, 5.9, null]}}, "undoped_seebeck_coefficient_microvolt_per_K": {"900 K": -595}, "undoped_seebeck_coefficient_with_scattering_by_density_of_states_microvolt_per_K": {"900 K": -834}, "undoped_seebeck_coefficient_by_axis_microvolt_per_K": {"a": {"900 K": -541}, "c": {"900 K": -801}}, "undoped_conductivity_over_relaxation_time_1e18_per_ohm_m_s": {"900 K": 0.0006}, "undoped_conductivity_over_relaxation_time_by_axis_1e18_per_ohm_m_s": {"a": {"900 K": 0.00071}, "c": {"900 K": 0.00038}}, "undoped_carriers_of_each_sign_per_cm3": {"900 K": 4700000000000000.0}, "fermi_level_above_the_conduction_band_bottom_eV": {"300 K": [-0.02, 0.07, 0.31, null], "600 K": [-0.1, 0.04, 0.3, null], "900 K": [-0.21, -0.02, 0.28, null]}, "conductivity_mass_in_electron_masses": {"300 K": [0.22, 0.23, 0.29, null], "600 K": [0.24, 0.25, 0.3, null], "900 K": [0.26, 0.26, 0.31, null]}, "seebeck_mass_in_electron_masses": {"300 K": [0.22, 0.22, 0.25, null], "600 K": [0.22, 0.23, 0.26, null], "900 K": [0.24, 0.24, 0.28, null]}, "highest_power_factor_over_relaxation_time_1e10_W_per_m_K2_s": {"300 K": 1.9, "600 K": 6.4, "900 K": 16}, "doping_at_that_power_factor_per_cm3": {"300 K": 9e+18, "600 K": 3e+20, "900 K": 3e+20}, "seebeck_coefficient_at_that_power_factor_microvolt_per_K": {"300 K": -132, "600 K": -56, "900 K": -86}, "with_a_coefficient_of_at_least_100_microvolt_per_K": {"highest_power_factor_over_relaxation_time_1e10_W_per_m_K2_s": {"600 K": 5.2, "900 K": 11}, "doping_at_that_power_factor_per_cm3": {"600 K": 3e+19, "900 K": 1e+20}, "seebeck_coefficient_at_that_power_factor_microvolt_per_K": {"600 K": -133, "900 K": -100}}, "gap_of_these_bands_eV": 1.53}, "structure": {"cell": {"a": 5.567, "c": 11.573}, "sites": [["Ag", "4d", 0, 0.5, 0.25], ["Hg", "2a", 0, 0, 0], ["Si", "2b", 0, 0, 0.5], ["S", "8i", 0.2155, 0.2155, 0.3873]], "relaxed_in": "r²SCAN", "starting_structure": "a calculated one, made by putting other elements into a structure from the Materials Project or the Crystallography Open Database and relaxing it with the learned potential PET-OMat"}, "ground_state": {"method": "r²SCAN", "program": "dft", "energy_above_hull_meV_per_atom": 10, "magnetic_order": "none"}, "notes_on_the_results": {"notes": ["The bands are r²SCAN's, corrected by a fit to HSE06's own levels at 44 k-points. Near the edges the fit misses a point that is left out of it by about 2 meV, on average.", "The bands have a gap of 1.53 eV, against a gap of 0.81 eV in r²SCAN with spin–orbit coupling.", "Within 0.3 eV of their bottom, the conduction bands have minima at Γ (one valley).", "The undoped values hang on the gap, and the coefficient above all on the assumption that electrons and holes have the same relaxation time. At 900 K they hold only for a perfect crystal, since a real one's defects can outnumber so few carriers. At 900 K the coefficient can be tens of μV/K off, since the sums count no state over 18 kT from the Fermi level. At 300 and 600 K the gap is too wide for the sums to give them.", "A null Seebeck coefficient at one doping is where the Fermi level would lie over 0.5 eV beyond the gap, which wasn't calculated.", "The highest power factor is sought among the dopings of 10¹⁷ to 10²¹ per cm³ that give the coefficient the carriers' own sign, and leave the Fermi level within 0.5 eV of the gap. At 600 and 900 K it is still rising at one of those limits. At 600 and 900 K its coefficient is under 100 μV/K in size, so the carriers' own conduction of heat would leave a poor thermoelectric.", "The remaining notes are on the crystal's structure and ground state.", "The crystal lies 10 meV per atom above another structure of this formula, one built by analogy with a form of Cu₂HgSiS₄, in space group Pmn2_1."]}, "run_times": {"this_property": ["r²SCAN+SOC single point with band energies, 5 runs (8 atoms, 147 k-points): from 10 s (bands at 6 k-points) to 28 s (bands at 107 k-points) on 16 vCPUs (AMD EPYC), summing to 84 s.", "r²SCAN+SOC single point with band energies, 2 runs (8 atoms, 147 k-points): 21 s (bands at 4 k-points) and 24 s (bands at 3 k-points) on 4 vCPUs (AMD EPYC).", "Gaussian-process model of a hybrid's correction to the bands, 3 runs: 1 s each on 4 vCPUs (AMD EPYC), summing to 3 s.", "HSE06+SOC single point with band energies, 2 runs (8 atoms, 3×3×3 k-mesh, light settings): 95 s (bands at 17 k-points) and 2.6 min (bands at 21 k-points) on 16 vCPUs (AMD EPYC).", "BoltzTraP2, band interpolation and Boltzmann transport (8 atoms, 10 bands, 162 irreducible k-points): 6 s on 4 vCPUs (AMD EPYC).", "BoltzTraP2, band interpolation and search for valleys (8 atoms, 10 bands, 162 irreducible k-points): 5 s on 4 vCPUs (AMD EPYC).", "Together these used 93 vCPU-minutes."]}}